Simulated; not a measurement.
{"formula": "C6H4F8N2P4", "space_group": "P-1", "property": "orbital make-up of the electronic states", "method": {"name": "r²SCAN+rVV10, with Löwdin's projections of the states", "program": "our DFT code", "known_error": "In our tests on 61 crystals, our DFT code and VASP agreed within 0.05 eV on a centre and 1 point on a share nine times in ten, but another choice of orbitals often changes a share by 10 to 60% of itself, and typically moves a centre by 0.1 eV, or by 0.3 for an early metal's d and 0.7 for a metal's p."}, "notes": ["Our DFT code projects the states on free atoms' orbitals, made orthogonal by Löwdin's method, and our own script averages over energy, so counts and shares are approximate.", "A shell's centre is the mean energy of the middle 80% of its filled states, over all its element's atoms, and its marks are the means around their 10% and 90% points. Its count includes its share of the bonds, so a formally empty shell has one too.", "Energies are from the valence-band top, and states are counted down to −12 eV. A shell may have gaps between its marks, so its centre is a mean and needn't be a level. Weight in a distant band can pull a mark far out, and the centre too.", "The shares of the highest filled and the lowest empty state are means over any states that are degenerate with them. Those within 0.3 eV can differ, since a flatter band nearby can outweigh that state.", "The rest of the states lies in shells that aren't named, such as most elements' outer s, or in no orbital, as between the atoms.", "The remaining notes are on the crystal's structure and ground state.", "In a crystal of molecules, the gap in r²SCAN+rVV10 was typically 35 to 45% narrower than by G₀W₀ in our tests."], "caution": "Some of these results are doubtful; see the notes after them.", "values": {"filled_shells": {"C 2p": {"electrons_per_atom": 2.8, "centre_eV": -4.22, "lower_mark_eV": -9.1, "upper_mark_eV": -0.4}, "H 1s": {"electrons_per_atom": 0.7, "centre_eV": -5.3, "lower_mark_eV": -9.3, "upper_mark_eV": -2.7}, "P 3p": {"electrons_per_atom": 1.7, "centre_eV": -4.05, "lower_mark_eV": -7.8, "upper_mark_eV": -0.6}, "N 2p": {"electrons_per_atom": 4.0, "centre_eV": -5.06, "lower_mark_eV": -10.8, "upper_mark_eV": -1.3}, "F 2p": {"electrons_per_atom": 5.5, "centre_eV": -5.62, "lower_mark_eV": -8.3, "upper_mark_eV": -3.6}}, "shares_within_0.3_eV_of_the_valence_band_top_percent": {"C 2p": 61, "P 3p": 21, "N 2p": 6, "F 2p": 5, "the rest": 7}, "shares_within_0.3_eV_of_the_conduction_band_bottom_percent": {"C 2p": 44, "P 3p": 34, "F 2p": 4, "N 2p": 2, "H 1s": 1, "the rest": 15}, "shares_of_the_highest_filled_state_percent": {"C 2p": 55, "P 3p": 22, "N 2p": 7, "F 2p": 6, "the rest": 10}, "shares_of_the_lowest_empty_state_percent": {"C 2p": 51, "P 3p": 30, "F 2p": 4, "N 2p": 1, "the rest": 14}}, "structure": {"cell": {"a": 7.28, "b": 8.64, "c": 10.063, "alpha": 83.9, "beta": 87.26, "gamma": 88.91}, "sites": [["C", "2i", 0.0126, 0.1389, 0.059], ["C", "2i", 0.1158, 0.876, 0.0366], ["C", "2i", 0.1284, 0.0137, 0.0955], ["C", "2i", 0.3325, 0.49, 0.5736], ["C", "2i", 0.4085, 0.3609, 0.5189], ["C", "2i", 0.4243, 0.6303, 0.5541], ["H", "2i", 0.0223, 0.2473, 0.1032], ["H", "2i", 0.231, 0.0219, 0.1681], ["H", "2i", 0.2034, 0.4802, 0.6312], ["H", "2i", 0.3674, 0.7319, 0.5964], ["P", "2i", 0.1569, 0.1786, 0.4196], ["P", "2i", 0.2052, 0.6223, 0.2128], ["P", "2i", 0.3336, 0.0791, 0.6648], ["P", "2i", 0.4277, 0.7109, 0.9743], ["N", "2i", 0.2425, 0.7508, 0.0751], ["N", "2i", 0.3089, 0.2168, 0.534], ["F", "2i", 0.0151, 0.551, 0.1768], ["F", "2i", 0.0346, 0.3335, 0.4156], ["F", "2i", 0.1119, 0.7383, 0.3096], ["F", "2i", 0.2771, 0.2363, 0.2873], ["F", "2i", 0.3266, 0.6681, 0.8464], ["F", "2i", 0.3142, 0.1844, 0.7848], ["F", "2i", 0.4697, 0.885, 0.9145], ["F", "2i", 0.4463, 0.9278, 0.3379]], "relaxed_in": "r²SCAN+rVV10", "starting_structure": "a measured one from the Crystallography Open Database"}, "ground_state": {"method": "r²SCAN+rVV10", "program": "our DFT code", "energy_above_hull_meV_per_atom": 216, "magnetic_order": "none"}, "notes_on_the_results": {"notes": ["What a shell has below the lowest energy that is counted, as in the 2s bands of N, O and F, is left out, so its count can be short. That limit may run through a band here, so the marks and centres of N 2p may depend on it.", "The remaining notes are on the crystal's structure and ground state.", "Its volume ends 7% smaller than in the measured structure from which it began. The calculation leaves out thermal and zero-point expansion."]}, "run_times": {"this_property": ["Our DFT code, r²SCAN+rVV10 single point with density of states (48 atoms, 36 k-points, 336-point k-mesh for the density of states): 2.0 min on 16 vCPUs (Intel Xeon)."]}}